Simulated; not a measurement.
{"formula": "KAuC2", "space_group": "P4/mmm", "property": "Mössbauer parameters", "of": {"nucleus": "197Au"}, "method": {"name": "r²SCAN", "program": "dft", "known_error": "Those of linear gold(I) were 11 to 38% too small, and those of square-planar gold(III) up to 1.9 mm/s off, most of all where the measured one is near zero."}, "notes": ["Spin–orbit coupling is left out, which can move the gradients at and beside Au. In our tests it moved some heavy elements' by next to nothing, and Bi's in Bi₂Se₃ by over half.", "The line was fitted to shifts from −1.47 to +2.45 mm/s, so one outside that range may be further off.", "The remaining notes are on the crystal's structure and ground state.", "In an intermetallic compound, boride, carbide or silicide of a transition metal, the gap in r²SCAN can be too wide as well as too narrow.", "With spin–orbit coupling a gap in r²SCAN is usually too narrow, so it needn't be nearer the real one than the gap without."], "structure": {"cell": {"a": 4.251, "c": 5.193}, "sites": [["K", "1a", 0, 0, 0], ["Au", "1d", 0.5, 0.5, 0.5], ["C", "2h", 0.5, 0.5, 0.1193]], "relaxed_in": "r²SCAN", "starting_structure": "a calculated one from the Materials Project"}, "values": {"sites": {"Au": {"isomer_shift_mm_per_s": null, "quadrupole_splitting_mm_per_s": -10.6, "Vzz_1e21_V_per_m2": -99.9, "asymmetry": 0, "Vzz_axis": "along c (towards a neighbouring C)"}}}, "ground_state": {"method": "r²SCAN", "program": "dft", "energy_above_hull_meV_per_atom": 310, "magnetic_order": "none"}, "notes_on_the_results": {"notes": ["The parameters are for atoms at rest. Velocities are for the γ ray of 77.3 keV. The splitting has the sign of eQVzz, for the ground level's tabulated quadrupole moment Q of +547 mb (Stone, IAEA, INDC(NDS)-0833, 2021).", "At Au the isomer shift comes out as +4.94 mm/s.", "By Löwdin's projections in the DFT code, Au's d orbitals hold 9.51 electrons, and dxy + dx²−y² − (dxz + dyz)/2 − dz² is +0.39, with z along the axis of Vzz. These counts move charge from anions to cations, so they compare only between sites with like neighbours, and to about 0.03 electron. A positive imbalance makes Vzz more positive, but uneven p orbitals, which aren't counted, often outweigh it.", "The isomer shift is against a source in Pt, from the density at the nucleus by a straight line that is fitted to the measured shifts of 12 sites. It misses those by nearly a fifth of their range, so the shift isn't given as a value."]}, "run_times": {"this_property": ["r²SCAN single point with electric field gradients (4 atoms, 360 k-points): 9 s on 4 vCPUs (Intel Xeon).", "r²SCAN single point (4 atoms, 360 k-points): 5 s on 4 vCPUs (AMD EPYC).", "Together these used 56 vCPU-seconds."]}}